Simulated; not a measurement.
{"material": "amorphous SiO₂/largely crystalline HfO₂ with an oxide layer of 75% Nb and 25% Y", "family": "dipole layers between amorphous silica and largely crystalline hafnia", "design": {"dopant": "Y", "codopant": "Nb", "share": 75}, "added_cations_1e14_per_cm2": {"Nb": 5.44, "Y": 1.81}, "method": "Learned potentials made this structure. NEP89 quenched the two films, and PET-MAD relaxed them, and then, with every mass set to 25 u, melted the middle of the stack at 5000 K, held it at 3200 K for 4.5 ps, cooled it to 1400 K in 9 ps and then to 100 K, and relaxed it. r²SCAN at 500 eV (PAW, Γ point, dipole correction) then relaxed it for up to 12 steps, towards 0.12 eV/Å. Atoms tagged 0 stayed where the potentials put them, and those tagged 2 moved as one body. The undoped stacks' and crystalline oxides' values were calculated beforehand in the DFT code, with the same PAW files. A threshold shift is the vacuum step of a blank, which is the same stack with a layer of HfO₂, less this stack's.", "check_against_measurements": "This method missed its check: for six elements, differences between mean shifts were 0.32 V off, where 0.25 was allowed and predicting no change gives 0.44. That supports a large change's direction, and not its size. The other quantities are unchecked. No measured shift was compared for Nb. Measured with Y alone, in other stacks: −0.14 V for 0.1 nm of its oxide, and −0.22 V for 0.7 nm (Zheng et al., IEEE Transactions on Electron Devices, 2022).", "limits": "There is no silicon channel, gate metal or fixed charge, and the layer was put at the interface by hand. The potentials have no explicit long-range electrostatics. PET-MAD's energies favour large dipoles more than r²SCAN's do, so it probably exaggerates differences between layers. The slab's free faces can set its gap. The melt's height is fixed by an assumed volume for each oxide, which the added thickness mostly repeats.", "note": "This is one small glass. Its step scatters from glass to glass by 0.6 to 1.2 V, depending on the layer, so only the mean of many is a prediction. A state's shares are as the DFT code divides it among the atoms, and another division would give other shares.", "zero_of_the_shifts": "The blank only adds HfO₂ to HfO₂, which should shift nothing, yet its vacuum step lies 0.26 ± 0.05 V from that of the stack with no layer, for an unknown cause. So the zero of these shifts is unsure by about that much, and those from the blank were mostly more negative than the measured ones. This layer's mean shift is negative from the blank and positive from the stack with no layer, so the calculation doesn't show which way it moves a threshold.", "threshold_shift_of_all_cells_V": {"mean": -0.268, "standard_error": 0.062, "cells": 126, "mean_from_the_stack_with_no_layer": 0.007}, "r2SCAN": {"vacuum_step_hafnia_less_silica_eV": -0.842, "slab_gap_eV": 3.399, "highest_filled_state_shares": {"O": 0.95, "Si": 0.0, "Hf": 0.04, "Nb": 0.0, "Y": 0.0}, "lowest_empty_state_shares": {"O": 0.31, "Si": 0.01, "Hf": 0.04, "Nb": 0.64, "Y": 0.0}, "threshold_shift_V": 0.295, "largest_force_left_eV_per_angstrom": 0.115, "dopants": {"Nb": {"effective_coordination_number": 4.96, "oxygen_bond_angstrom": 1.931, "share_of_its_oxygens_on_Si": 0.27, "share_of_its_oxygens_on_Hf": 0.54}, "Y": {"effective_coordination_number": 6.02, "oxygen_bond_angstrom": 2.313, "share_of_its_oxygens_on_Si": 0.08, "share_of_its_oxygens_on_Hf": 0.69}}, "Si_O_Si_bridges": 43, "oxygens_on_one_Si": 10, "O_O_bonds": 0}, "structure_from_the_learned_potentials": {"cell_angstrom": [10.5, 10.5, 30.0], "elements": "O O Si Si O O O O O Si O O O Si Si Si O O Si O Si O O Si O Si O Si O O O O O O O Si Si O Si O Si Si Si O O O Si Si O Si O O O O Si O O Si O O O O O O Si O O O O O Si O Hf O O O O Hf Hf Hf O O O O O Hf O Hf O Hf O O O O Hf Hf O O Hf O O O Hf Hf Hf O O O O Hf O O Hf O O Hf Hf O O O O O O O O Hf O Hf O O O O Hf O O O Hf Hf O Hf O O Hf O O O O Nb O Y O O O O O Nb Nb O Nb Y Nb O O O O O O O O Nb", "tags": "01011100010100111110101100111011011000000010000101000001101110110101001122121222111121212111222212121112122211222112112212211112111212212221121211111111111111111111111111", "positions_angstrom": [[4.548, 9.423, 6.438], [9.549, 3.645, 9.596], [1.286, 8.733, 9.047], [0.777, 1.014, 10.094], [4.64, 6.918, 19.36], [3.918, 1.974, 11.115], [8.358, 1.677, 8.609], [8.595, 7.397, 7.902], [8.01, 4.345, 7.714], [4.191, 5.329, 10.132], [7.079, 8.586, 5.949], [9.798, 0.721, 10.716], [4.397, 6.359, 8.825], [4.321, 5.8, 7.329], [5.364, 7.15, 12.423], [10.056, 0.451, 14.39], [9.174, 8.704, 10.477], [8.443, 4.507, 12.005], [9.43, 4.767, 10.746], [0.946, 1.65, 8.591], [9.359, 7.471, 9.385], [2.76, 8.645, 8.36], [5.982, 1.449, 9.849], [0.822, 3.278, 14.338], [8.089, 6.135, 5.723], [7.242, 4.876, 6.369], [3.117, 1.16, 13.935], [4.681, 2.432, 9.754], [0.528, 10.197, 15.466], [6.336, 0.711, 5.467], [4.58, 6.349, 11.29], [2.811, 4.579, 10.607], [6.229, 2.314, 7.506], [4.483, 7.024, 13.757], [5.123, 4.003, 9.833], [0.662, 1.818, 6.98], [0.393, 9.435, 6.373], [3.767, 2.085, 8.44], [6.037, 2.273, 5.908], [2.039, 2.406, 6.404], [8.977, 3.139, 8.178], [6.831, 1.205, 8.507], [9.18, 9.979, 11.558], [0.237, 0.528, 6.074], [6.647, 10.227, 7.886], [4.456, 2.57, 5.768], [3.451, 2.866, 7.023], [6.534, 9.704, 13.066], [1.895, 8.942, 5.931], [1.648, 3.796, 11.463], [9.952, 2.892, 6.895], [6.951, 3.549, 5.397], [3.434, 4.455, 7.305], [9.718, 8.455, 5.78], [8.378, 7.651, 6.315], [1.901, 3.631, 13.078], [1.353, 2.269, 10.958], [3.227, 8.516, 6.786], [7.64, 10.208, 11.995], [0.415, 4.827, 11.338], [0.012, 1.929, 13.893], [3.613, 6.975, 6.458], [9.259, 2.061, 18.093], [6.811, 6.484, 12.533], [6.135, 9.835, 6.388], [8.868, 6.14, 10.123], [0.512, 7.299, 9.224], [8.013, 7.107, 16.263], [0.296, 9.447, 7.986], [5.799, 5.492, 6.763], [8.021, 5.619, 13.117], [1.436, 9.967, 10.157], [1.49, 0.104, 23.073], [5.325, 8.858, 22.594], [6.922, 1.858, 18.824], [0.121, 0.107, 24.546], [1.351, 7.011, 20.923], [9.327, 1.853, 24.174], [1.489, 7.104, 23.072], [9.327, 8.852, 24.176], [2.552, 7.435, 17.283], [8.347, 9.77, 17.837], [4.951, 5.289, 15.858], [5.546, 8.741, 12.182], [5.37, 7.107, 24.552], [4.997, 8.696, 20.337], [8.182, 0.103, 24.602], [2.69, 6.668, 19.137], [2.602, 1.854, 22.79], [3.211, 4.063, 16.131], [3.118, 4.724, 17.925], [4.355, 0.099, 20.357], [0.122, 7.106, 24.547], [8.181, 3.604, 24.601], [4.074, 8.852, 24.177], [6.738, 7.104, 23.078], [1.057, 3.69, 20.995], [0.074, 5.359, 22.589], [7.966, 9.001, 19.849], [7.85, 1.854, 22.79], [6.561, 7.234, 20.962], [0.747, 9.223, 18.404], [5.686, 1.706, 20.321], [1.489, 3.604, 23.073], [0.55, 8.88, 20.405], [8.181, 7.103, 24.603], [5.37, 0.106, 24.551], [7.85, 5.355, 22.789], [6.257, 8.843, 18.77], [6.088, 3.843, 15.253], [7.852, 8.853, 22.79], [5.37, 3.606, 24.553], [4.074, 5.353, 24.179], [9.066, 4.0, 19.953], [6.941, 9.059, 14.471], [4.074, 1.852, 24.179], [2.701, 0.4, 19.246], [1.035, 5.351, 19.028], [0.075, 8.858, 22.59], [5.324, 5.358, 22.595], [1.429, 0.157, 20.913], [0.121, 3.605, 24.545], [2.929, 3.604, 24.601], [1.7, 2.919, 15.637], [7.36, 2.946, 16.546], [2.408, 3.631, 19.46], [3.604, 4.958, 20.407], [6.739, 0.103, 23.079], [9.116, 4.942, 17.185], [6.302, 3.552, 20.999], [5.011, 8.199, 16.365], [2.93, 0.103, 24.601], [6.872, 8.705, 16.522], [0.074, 1.858, 22.588], [2.603, 8.854, 22.786], [9.455, 10.217, 20.32], [9.326, 5.354, 24.175], [6.738, 3.604, 23.078], [5.323, 1.859, 22.594], [5.572, 5.401, 20.402], [9.385, 7.474, 20.125], [2.928, 7.103, 24.6], [10.285, 5.533, 20.502], [2.602, 5.354, 22.788], [6.259, 0.259, 16.551], [3.906, 2.239, 19.402], [6.65, 4.878, 18.73], [8.103, 3.834, 18.229], [4.575, 2.544, 15.878], [10.154, 1.862, 20.272], [5.22, 3.462, 13.433], [2.83, 10.368, 17.311], [0.201, 7.435, 16.044], [9.162, 6.639, 13.683], [2.878, 8.69, 19.791], [4.39, 1.885, 12.932], [1.369, 8.929, 16.622], [2.495, 5.705, 15.23], [7.971, 1.03, 17.094], [4.202, 0.231, 15.712], [3.683, 7.126, 15.438], [10.396, 4.542, 14.74], [7.641, 4.858, 14.491], [5.658, 0.564, 13.436], [2.76, 8.781, 15.13], [9.911, 9.994, 13.048], [6.755, 10.362, 20.927], [1.386, 1.933, 18.955], [8.734, 0.708, 15.349], [9.474, 6.128, 15.53]]}, "structure_after_r2SCAN": {"cell_angstrom": [10.5, 10.5, 30.0], "elements": "O O Si Si O O O O O Si O O O Si Si Si O O Si O Si O O Si O Si O Si O O O O O O O Si Si O Si O Si Si Si O O O Si Si O Si O O O O Si O O Si O O O O O O Si O O O O O Si O Hf O O O O Hf Hf Hf O O O O O Hf O Hf O Hf O O O O Hf Hf O O Hf O O O Hf Hf Hf O O O O Hf O O Hf O O Hf Hf O O O O O O O O Hf O Hf O O O O Hf O O O Hf Hf O Hf O O Hf O O O O Nb O Y O O O O O Nb Nb O Nb Y Nb O O O O O O O O Nb", "tags": "01011100010100111110101100111011011000000010000101000001101110110101001122121222111121212111222212121112122211222112112212211112111212212221121211111111111111111111111111", "positions_angstrom": [[4.548, 9.423, 6.438], [9.67, 3.634, 9.527], [1.286, 8.733, 9.047], [0.779, 0.992, 10.08], [4.856, 6.479, 19.278], [3.915, 1.931, 11.09], [8.358, 1.677, 8.609], [8.595, 7.397, 7.902], [8.01, 4.345, 7.714], [4.23, 5.274, 10.093], [7.079, 8.586, 5.949], [9.804, 0.68, 10.695], [4.397, 6.359, 8.825], [4.321, 5.8, 7.329], [5.552, 6.953, 12.359], [10.234, 0.171, 14.306], [9.156, 8.662, 10.432], [8.574, 4.28, 11.93], [9.54, 4.704, 10.713], [0.946, 1.65, 8.591], [9.364, 7.422, 9.377], [2.76, 8.645, 8.36], [5.988, 1.426, 9.852], [0.942, 3.006, 14.279], [8.089, 6.135, 5.723], [7.242, 4.876, 6.369], [3.233, 1.013, 13.879], [4.686, 2.407, 9.746], [0.738, 9.907, 15.346], [6.336, 0.711, 5.467], [4.636, 6.231, 11.28], [2.859, 4.503, 10.552], [6.229, 2.314, 7.506], [4.745, 6.832, 13.728], [5.17, 3.965, 9.775], [0.662, 1.818, 6.98], [0.393, 9.435, 6.373], [3.767, 2.085, 8.44], [6.037, 2.273, 5.908], [2.039, 2.406, 6.404], [8.977, 3.139, 8.178], [6.831, 1.205, 8.507], [9.254, 9.9, 11.526], [0.237, 0.528, 6.074], [6.647, 10.227, 7.886], [4.456, 2.57, 5.768], [3.451, 2.866, 7.023], [6.683, 9.464, 13.04], [1.895, 8.942, 5.931], [1.72, 3.732, 11.452], [9.952, 2.892, 6.895], [6.951, 3.549, 5.397], [3.434, 4.455, 7.305], [9.718, 8.455, 5.78], [8.378, 7.651, 6.315], [1.989, 3.48, 13.046], [1.366, 2.23, 10.938], [3.227, 8.516, 6.786], [7.756, 10.162, 12.058], [0.514, 4.798, 11.328], [0.17, 1.651, 13.806], [3.613, 6.975, 6.458], [9.488, 1.683, 17.98], [6.951, 6.201, 12.417], [6.135, 9.835, 6.388], [8.931, 6.078, 10.128], [0.512, 7.299, 9.224], [8.184, 6.764, 16.208], [0.296, 9.447, 7.986], [5.799, 5.492, 6.763], [8.138, 5.358, 13.067], [1.449, 9.954, 10.157], [1.752, -0.357, 22.931], [5.587, 8.398, 22.452], [7.152, 1.395, 18.708], [0.384, -0.353, 24.404], [1.615, 6.561, 20.776], [9.589, 1.393, 24.031], [1.751, 6.643, 22.93], [9.589, 8.392, 24.034], [2.726, 7.062, 17.155], [8.555, 9.379, 17.724], [5.135, 4.964, 15.762], [5.791, 8.517, 12.055], [5.632, 6.646, 24.41], [5.233, 8.253, 20.227], [8.444, -0.357, 24.46], [2.922, 6.243, 18.98], [2.864, 1.393, 22.648], [3.377, 3.73, 15.97], [3.353, 4.324, 17.778], [4.586, -0.353, 20.249], [0.384, 6.646, 24.405], [8.444, 3.144, 24.458], [4.336, 8.392, 24.035], [7.0, 6.644, 22.936], [1.322, 3.242, 20.849], [0.337, 4.899, 22.447], [8.214, 8.549, 19.733], [8.112, 1.394, 22.648], [6.825, 6.79, 20.819], [0.966, 8.875, 18.275], [5.912, 1.256, 20.198], [1.752, 3.144, 22.93], [0.797, 8.438, 20.267], [8.443, 6.642, 24.461], [5.632, -0.355, 24.409], [8.113, 4.894, 22.647], [6.485, 8.407, 18.659], [6.284, 3.514, 15.221], [8.114, 8.393, 22.648], [5.632, 3.145, 24.41], [4.336, 4.893, 24.036], [9.31, 3.577, 19.846], [7.09, 8.736, 14.397], [4.337, 1.392, 24.037], [2.937, -0.035, 19.128], [1.286, 4.905, 18.892], [0.337, 8.398, 22.448], [5.586, 4.898, 22.453], [1.664, -0.28, 20.785], [0.384, 3.145, 24.403], [3.191, 3.144, 24.458], [1.8, 2.64, 15.587], [7.587, 2.587, 16.459], [2.659, 3.194, 19.308], [3.879, 4.467, 20.264], [7.001, -0.358, 22.937], [9.363, 4.637, 17.12], [6.556, 3.095, 20.86], [5.189, 7.816, 16.358], [3.192, -0.357, 24.459], [7.036, 8.352, 16.463], [0.337, 1.398, 22.446], [2.865, 8.394, 22.644], [9.692, 9.765, 20.2], [9.588, 4.893, 24.032], [7.0, 3.144, 22.936], [5.585, 1.399, 22.452], [5.823, 4.943, 20.271], [9.651, 7.023, 19.984], [3.191, 6.643, 24.458], [10.548, 5.092, 20.372], [2.864, 4.894, 22.646], [6.444, -0.096, 16.47], [4.151, 1.782, 19.26], [6.88, 4.452, 18.589], [8.38, 3.466, 18.103], [4.766, 2.214, 15.801], [10.415, 1.417, 20.146], [5.446, 3.135, 13.376], [3.048, 9.985, 17.185], [0.4, 7.148, 15.915], [9.287, 6.373, 13.614], [3.087, 8.263, 19.64], [4.527, 1.625, 12.85], [1.579, 8.625, 16.489], [2.706, 5.38, 15.073], [8.17, 0.649, 17.028], [4.403, -0.068, 15.591], [3.886, 6.798, 15.374], [10.491, 4.244, 14.67], [7.77, 4.574, 14.422], [5.686, 0.218, 13.442], [2.979, 8.474, 15.033], [10.083, 9.76, 12.937], [6.995, 9.906, 20.793], [1.628, 1.494, 18.818], [8.906, 0.368, 15.25], [9.652, 5.847, 15.446]]}, "run_times": ["melt and quench of 2 cells with the learned potential PET-MAD, 64 runs (170 atoms): 3,307 to 7,091 s each on 4 vCPUs (AMD EPYC, Intel Xeon).", "r²SCAN relaxation, 127 runs (170 atoms): 112 to 1,051 s each on 16 vCPUs (AMD EPYC, Intel Xeon).", "HSE06 single point, 4 runs (170 atoms): 429 to 949 s each on 16 vCPUs (AMD EPYC, Intel Xeon)."]}